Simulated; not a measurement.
{"formula": "LaFeAl3", "space_group": "Pm-3m", "property": "relaxed structure and formation energy", "method": {"name": "r²SCAN", "program": "dft", "known_error": "On magnetic metals in our tests, it missed measured formation enthalpies by 0.08 eV per atom and volumes by 2% on average. Its competing phases and elements may have used any of our builds. Put on one zero, their energies agreed within 0.13 meV per atom in nine of ten, but about one magnetic run in fifty ended in another state."}, "notes": ["A learned potential took the relaxation's first steps, and DFT finished it. No distortion of lower symmetry was looked for, except any that an order of spins or orbitals brings, so the crystal may be unstable against one.", "The hull is built from a list of measured and predicted phases of these elements, in the same method. Most of those were relaxed by a learned potential and then loosely by DFT, which in a few left the potential's cell as it was.", "In our tests the cohesive energies of 22 transition metals missed by 0.4 eV per atom on average, and a compound carries its elements' errors in proportion.", "The states at the Fermi level are averaged over about 0.1 eV.", "The formation energy is relative to double hcp La, ferromagnetic bcc Fe and fcc Al.", "Our list of phases has no other structure of this formula, so none was compared.", "r²SCAN puts the magnetic metals Cr, Fe and Co too low in energy beside many of their compounds, so one that has been made can seem unstable, most of all where that element is among its competing phases. In our tests, the formation energies of CoSb, Co₂P, Zr₂Co, HfCo₂, FeGe, FeSi and Cr₃Si lay about 0.1 to 0.2 eV per atom above measured ones, but those of Pt's alloys with Cr or Fe (CrPt₃, FePt, FePt₃ and Fe₃Pt) lay about as far below.", "r²SCAN can give a metal moments that are too large, or that the real one lacks, and can choose the wrong order."], "values": {"formation_energy_eV_per_atom": -0.338, "energy_above_hull_meV_per_atom": 89, "cohesive_energy_eV_per_atom": 4.21, "band_gap_eV": 0.0, "states_at_fermi_level_per_eV_per_atom": 0.24, "unenhanced_sommerfeld_coefficient_mJ_per_K2_per_mol_of_atoms": 0.57, "density_g_per_cm3": 4.75, "volume_Å3_per_atom": 19.27, "magnetic_order": "antiferromagnetic", "kind_of_order_is_decided_in_this_method": true, "net_moment_μB_per_formula_unit": 0.0, "dimensions_of_bonding": 3, "is_polar": false, "nearest_neighbours_Å": {"Fe–Al": 2.29, "La–Al": 3.24}, "neighbours": {"La": "12 Al at 3.24 Å [cuboctahedron]", "Fe": "6 Al at 2.29 Å [octahedron]", "Al": "2 Fe at 2.29 Å (180° apart), 4 La at 3.24 Å and 8 Al at 3.24 Å"}, "shortest_distances_of_other_pairs_Å": {"La–Fe": 3.97}, "lowest_mixture_of_other_formulas": [{"formula": "LaAl2", "space_group": "Fd-3m", "share_of_atoms": 0.525, "formation_energy_eV_per_atom": -0.541, "structure_is_from": "the Materials Project"}, {"formula": "LaFe4Al8", "space_group": "I4/mmm", "share_of_atoms": 0.325, "formation_energy_eV_per_atom": -0.335, "structure_is_from": "the Materials Project"}, {"formula": "Fe2Al", "space_group": "P-3m1", "share_of_atoms": 0.15, "formation_energy_eV_per_atom": -0.227, "structure_is_from": "Alexandria"}], "energy_above_that_mixture_meV_per_atom": 89}, "structure": {"cell": {"a": 4.584}, "sites": [["La", "1a", 0, 0, 0], ["Fe", "1b", 0.5, 0.5, 0.5], ["Al", "3c", 0, 0.5, 0.5]], "relaxed_in": "r²SCAN", "before_relaxation": {"source": "a calculated one from the Alexandria database", "space_group": "Pm-3m", "cell": {"a": 4.582}, "sites": [["La", "1a", 0, 0, 0], ["Fe", "1b", 0.5, 0.5, 0.5], ["Al", "3c", 0, 0.5, 0.5]]}}, "notes_on_the_results": {"notes": ["The relaxed crystal is itself among the listed phases, one from Alexandria.", "Its electrons could fill whole bands, but these overlap the next by at least 1.05 eV."]}, "run_times": {"relaxation_and_ground_state": ["The learned potential PET-OMat, first guess at the structure, which DFT may not use (5 atoms): 9 s on 4 vCPUs (AMD EPYC).", "r²SCAN single point, 12 runs: from 5 s (5 atoms, 500 k-points, light settings) to 12 s (10 atoms, 250 k-points, spin-polarised, light settings) on 4 vCPUs (AMD EPYC), summing to 94 s.", "r²SCAN single point (10 atoms, 486 k-points, spin-polarised): 7 s on 16 vCPUs (AMD EPYC).", "r²SCAN relaxation, 6 runs (5 atoms, 500 k-points, spin-polarised): from 12 s (4 steps) to 20 s (6 steps) on 4 vCPUs (AMD EPYC), summing to 94 s.", "r²SCAN relaxation (10 atoms, 192 k-points, spin-polarised, 5 steps): 10 s on 16 vCPUs (AMD EPYC).", "r²SCAN single point with band energies (10 atoms, 486 k-points, bands at 121 k-points, spin-polarised): 15 s on 16 vCPUs (AMD EPYC).", "Together these used 22 vCPU-minutes."]}}